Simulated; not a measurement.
{"material": "Ni on α-Ga₂O₃(11-20)", "family": "contacts to zinc oxide and gallium oxide", "design": {"semiconductor": "alpha-Ga2O3", "face": "(11-20)", "contact": "Ni"}, "name": "Ni on α-Ga₂O₃(11-20)", "semiconductor": "alpha-Ga2O3", "semiconductor_face": "(11-20)", "contact": "Ni", "contact_structure": "fcc", "contact_space_group": "Fm-3m", "spin": "collinear, started from parallel moments", "terminating_element": null, "segregated_element": null, "method": "Periodic cells of alternating semiconductor and contact, each with two interfaces and its own orientation of the contact, which takes the strain. The learned potential PET-MAD chose each cell's endings and arrangement. Our DFT code then relaxed all but the semiconductor's middle in r²SCAN (PAW, 480 eV). A barrier joins r²SCAN's Fermi level to the bulk's HSE06 band edges through the electrostatic potential in that middle, with spin–orbit coupling in the valence edge. It and the interface energy are means of the cell's two interfaces. The interface energy is against the bulk semiconductor and the strained contact, whose strain energy is r²SCAN's, at the chemical potentials given, which are in the middle of any range that is left free, and against the pure element for any added atoms. What any stress in that crystal adds to their difference is taken out. The comparison with measurements doesn't test that strain energy. The interface energy with no reservoir has each cell at the potentials that favour it least, of those that the two crystals allow. A relaxation has settled once its forces are under 0.12 eV/Å and the next step promises under 0.03 eV, or once they are under 0.35 eV/Å and two steps have gained under 0.03 eV.", "check_against_measurements": {"summary": "This method failed its comparison with measurements on such contacts. Against published electron barriers of 28 contacts on ZnO and β-Ga₂O₃, it was 0.57 eV off (root mean square), and 0.28 eV too low on average. The difference between two contacts was 0.75 eV off, which is worse than the 0.25 eV of predicting none, as it makes barriers vary with the metal far more than measured ones do. Compounds and interface energies are unchecked. That comparison came before the search was made to favour stoichiometric faces, and a rerun of most of its cases was still worse than predicting none. The calculated gaps of ZnO and β-Ga₂O₃ are only 2.50 and 4.19 eV, against a measured 3.35 (as quoted in Allen's thesis, University of Canterbury, 2008) and 4.88 (as quoted by Mock et al., Physical Review B 96, 245205, 2017), so hole barriers are probably too low. So these values are this method's, and aren't known to be a real contact's.", "properties": {}}, "notes": ["with one cell, the barrier is that of the arrangement found, and another search could give a different one", "every interface is clean and at 0 K; the search lets the outer 3 to 4 Å of each crystal mix, which for a reactive metal can take up most or all of the contact, as that may be only 11 Å thick", "the search is short and can miss the lowest arrangement, and the barriers have no image lowering or band bending", "the k-mesh is shifted to leave out the zone's centre, so states at a band's very edge aren't sampled; a negative barrier means that the Fermi level lies in the band, and its size is rough", "VASP supplied the band edges' small steps from the k-mesh to the true extrema, and the spin–orbit shift", "in choosing the cells, any more or less O than a stoichiometric face has was priced at whichever end of the semiconductor's range of chemical potentials favours it least"], "electron_barrier_eV": 1.38, "hole_barrier_eV": 3.24, "hse06_band_gap_eV": 4.62, "interface_energy_J_per_m2": 2.28, "interface_energy_with_no_reservoir_J_per_m2": 2.28, "values_are": "means over the cells", "cells_without_a_result": 0, "barrier_standard_error_eV": 0.27, "barrier_standard_error_is": "from the 0.27 eV by which such a contact's cells usually scatter", "chemical_potentials_against_the_elements_eV": {"Ga": -2.59, "O": -1.72, "Ni": 0.0}, "cells": [{"contact_face": "(311)", "contact_strains_percent": [1.3, -4.9], "area_angstrom2": 38.7, "formula": "Ga28Ni49O42", "electron_barrier_eV": 1.38, "hole_barrier_eV": 3.24, "interface_energy_J_per_m2": 2.28, "rough_electron_barriers_at_the_semiconductors_upper_and_lower_faces_from_the_field_in_its_middle_eV": [1.5, 1.26], "depth_of_the_deepest_atom_whose_bonding_differs_from_the_bulks_angstrom": 4.3, "k_mesh": [6, 4, 1], "largest_force_eV_per_angstrom": 0.127, "relaxation_settled": true, "thickest_mixed_layer_angstrom": 0.1, "contact_atoms": 49, "contact_atoms_over_3.6_angstrom_from_the_semiconductors": 32, "structure_from_the_learned_potential": {"lattice_angstrom": [[5.325, 0.0, 0.0], [0.659, 7.264, 0.0], [-0.835, -0.03, 31.059]], "species": ["Ni", "Ni", "Ni", "Ni", "Ni", "Ni", "Ni", "Ni", "Ni", "Ni", "Ni", "Ni", "Ni", "Ni", "Ni", "Ga", "Ga", "Ni", "O", "O", "O", "O", "O", "O", "Ga", "Ga", "Ga", "Ga", "O", "O", "O", "O", "O", "O", "Ga", "Ga", "Ga", "Ga", "O", "O", "O", "O", "O", "O", "Ga", "Ga", "Ga", "Ga", "O", "O", "O", "O", "O", "O", "Ga", "Ga", "Ga", "Ga", "O", "O", "O", "O", "O", "O", "Ga", "Ga", "Ga", "Ga", "O", "O", "O", "O", "O", "O", "Ga", "Ga", "Ga", "Ga", "O", "O", "O", "O", "O", "O", "Ga", "Ga", "Ni", "Ni", "Ni", "Ni", "Ni", "Ni", "Ni", "Ni", "Ni", "Ni", "Ni", "Ni", "Ni", "Ni", "Ni", "Ni", "Ni", "Ni", "Ni", "Ni", "Ni", "Ni", "Ni", "Ni", "Ni", "Ni", "Ni", "Ni", "Ni", "Ni", "Ni", "Ni", "Ni"], "cartesian_positions_angstrom": [[2.806, 3.095, -12.827], [1.309, 1.264, -12.8], [5.791, 6.721, -12.774], [4.298, 4.917, -12.765], [4.962, 2.76, -11.722], [3.461, 0.927, -11.654], [2.622, 6.37, -11.652], [1.102, 4.576, -11.655], [1.81, 2.449, -10.771], [3.327, 4.218, -10.716], [0.321, 0.611, -10.692], [4.828, 6.068, -10.605], [3.948, 2.132, -9.635], [2.371, 0.271, -9.481], [1.713, 5.476, -9.469], [4.507, 4.824, -8.657], [1.278, 2.621, -8.605], [4.671, 0.169, -8.571], [4.76, 3.018, -8.068], [1.087, 0.779, -8.031], [2.894, 5.384, -7.897], [5.638, 5.503, -7.234], [3.616, 0.686, -6.962], [2.101, 2.95, -6.957], [1.882, 4.762, -6.316], [4.017, 2.562, -6.279], [1.666, 1.052, -6.218], [4.301, 6.228, -6.118], [3.848, 4.351, -5.504], [2.424, 6.548, -5.501], [5.496, 1.822, -5.282], [2.824, 1.801, -4.733], [1.189, 4.362, -4.533], [5.111, 6.556, -4.454], [1.357, 2.582, -3.738], [4.298, 1.05, -3.738], [4.627, 4.682, -3.738], [1.687, 6.214, -3.738], [0.873, 0.713, -2.982], [4.781, 2.919, -2.982], [3.157, 5.448, -2.76], [5.819, 5.448, -2.225], [3.536, 0.713, -2.003], [2.119, 2.919, -2.003], [4.349, 6.214, -1.246], [1.965, 4.682, -1.246], [1.635, 1.05, -1.246], [4.019, 2.582, -1.246], [3.865, 4.345, -0.489], [2.449, 6.551, -0.489], [5.49, 1.816, -0.267], [2.827, 1.816, 0.267], [1.203, 4.345, 0.489], [5.111, 6.551, 0.489], [1.357, 2.582, 1.246], [4.298, 1.05, 1.246], [4.627, 4.682, 1.246], [1.687, 6.214, 1.246], [0.873, 0.713, 2.003], [4.781, 2.919, 2.003], [3.157, 5.448, 2.225], [0.494, 5.448, 2.76], [3.536, 0.713, 2.982], [2.119, 2.919, 2.982], [4.349, 6.214, 3.738], [1.965, 4.682, 3.738], [1.635, 1.05, 3.738], [4.019, 2.582, 3.738], [3.872, 4.341, 4.53], [2.442, 6.562, 4.525], [5.482, 1.811, 4.693], [2.823, 1.81, 5.253], [1.218, 4.356, 5.504], [5.091, 6.537, 5.512], [1.342, 2.558, 6.159], [4.255, 1.052, 6.217], [1.666, 6.26, 6.266], [4.665, 4.69, 6.285], [0.788, 0.761, 6.976], [4.813, 2.912, 7.004], [3.174, 5.474, 7.206], [0.618, 5.434, 7.856], [1.922, 2.82, 8.02], [3.693, 0.786, 8.075], [5.48, 1.851, 8.544], [2.181, 4.546, 8.611], [3.822, 6.438, 8.807], [2.961, 1.938, 9.421], [5.82, 5.773, 9.801], [4.343, 3.921, 9.858], [1.357, 0.282, 9.948], [1.266, 3.563, 10.811], [2.732, 5.42, 10.813], [5.04, 1.808, 10.847], [3.566, 0.025, 10.913], [3.39, 3.25, 11.893], [1.895, 1.477, 11.91], [4.894, 5.074, 11.915], [1.047, 6.892, 11.951], [1.745, 4.741, 12.961], [5.567, 2.939, 12.982], [3.229, 6.564, 12.988], [4.069, 1.127, 13.002], [5.406, 6.223, 14.044], [0.923, 0.784, 14.045], [2.419, 2.601, 14.028], [3.914, 4.409, 14.036], [2.258, 5.884, 15.102], [3.092, 0.44, 15.119], [4.591, 2.26, 15.11], [0.762, 4.076, 15.109], [4.433, 5.554, 16.172], [5.275, 0.1, 16.154], [1.444, 1.922, 16.152], [2.943, 3.741, 16.148], [1.281, 5.216, 17.245], [2.774, 7.024, 17.249], [3.612, 1.571, 17.232], [5.107, 3.401, 17.237]]}, "structure_relaxed_in_r2scan": {"lattice_angstrom": [[5.325, 0.0, 0.0], [0.659, 7.264, 0.0], [-0.771, -0.062, 31.255]], "species": ["Ni", "Ni", "Ni", "Ni", "Ni", "Ni", "Ni", "Ni", "Ni", "Ni", "Ni", "Ni", "Ni", "Ni", "Ni", "Ga", "Ga", "Ni", "O", "O", "O", "O", "O", "O", "Ga", "Ga", "Ga", "Ga", "O", "O", "O", "O", "O", "O", "Ga", "Ga", "Ga", "Ga", "O", "O", "O", "O", "O", "O", "Ga", "Ga", "Ga", "Ga", "O", "O", "O", "O", "O", "O", "Ga", "Ga", "Ga", "Ga", "O", "O", "O", "O", "O", "O", "Ga", "Ga", "Ga", "Ga", "O", "O", "O", "O", "O", "O", "Ga", "Ga", "Ga", "Ga", "O", "O", "O", "O", "O", "O", "Ga", "Ga", "Ni", "Ni", "Ni", "Ni", "Ni", "Ni", "Ni", "Ni", "Ni", "Ni", "Ni", "Ni", "Ni", "Ni", "Ni", "Ni", "Ni", "Ni", "Ni", "Ni", "Ni", "Ni", "Ni", "Ni", "Ni", "Ni", "Ni", "Ni", "Ni", "Ni", "Ni", "Ni", "Ni"], "cartesian_positions_angstrom": [[2.787, 3.073, -12.886], [1.298, 1.242, -12.86], [5.765, 6.704, -12.836], [4.294, 4.884, -12.842], [4.957, 2.723, -11.8], [3.436, 0.912, -11.725], [2.605, 6.363, -11.721], [1.096, 4.553, -11.726], [1.815, 2.423, -10.79], [3.313, 4.215, -10.812], [0.274, 0.615, -10.751], [4.807, 6.047, -10.644], [3.962, 2.096, -9.684], [2.348, 0.286, -9.521], [1.712, 5.473, -9.53], [4.454, 4.789, -8.68], [1.28, 2.58, -8.594], [4.729, 0.04, -8.54], [4.769, 3.011, -8.061], [1.103, 0.78, -7.972], [2.885, 5.391, -7.883], [5.621, 5.534, -7.253], [3.628, 0.689, -6.933], [2.102, 2.964, -6.939], [1.87, 4.775, -6.332], [4.019, 2.565, -6.289], [1.682, 1.055, -6.202], [4.287, 6.228, -6.115], [3.867, 4.358, -5.497], [2.42, 6.545, -5.481], [5.494, 1.828, -5.27], [2.828, 1.801, -4.713], [1.187, 4.364, -4.532], [5.107, 6.554, -4.448], [1.357, 2.582, -3.738], [4.298, 1.05, -3.738], [4.627, 4.682, -3.738], [1.687, 6.214, -3.738], [0.873, 0.713, -2.982], [4.781, 2.919, -2.982], [3.157, 5.448, -2.76], [5.819, 5.448, -2.225], [3.536, 0.713, -2.003], [2.119, 2.919, -2.003], [4.349, 6.214, -1.246], [1.965, 4.682, -1.246], [1.635, 1.05, -1.246], [4.019, 2.582, -1.246], [3.865, 4.345, -0.489], [2.449, 6.551, -0.489], [5.49, 1.816, -0.267], [2.827, 1.816, 0.267], [1.203, 4.345, 0.489], [5.111, 6.551, 0.489], [1.357, 2.582, 1.246], [4.298, 1.05, 1.246], [4.627, 4.682, 1.246], [1.687, 6.214, 1.246], [0.873, 0.713, 2.003], [4.781, 2.919, 2.003], [3.157, 5.448, 2.225], [0.494, 5.448, 2.76], [3.536, 0.713, 2.982], [2.119, 2.919, 2.982], [4.349, 6.214, 3.738], [1.965, 4.682, 3.738], [1.635, 1.05, 3.738], [4.019, 2.582, 3.738], [3.871, 4.343, 4.514], [2.439, 6.559, 4.51], [5.485, 1.815, 4.675], [2.828, 1.82, 5.238], [1.211, 4.36, 5.488], [5.086, 6.535, 5.502], [1.353, 2.563, 6.176], [4.263, 1.062, 6.214], [1.653, 6.248, 6.259], [4.654, 4.678, 6.284], [0.837, 0.747, 6.944], [4.84, 2.913, 6.986], [3.136, 5.434, 7.193], [0.542, 5.447, 7.87], [1.92, 2.816, 8.023], [3.775, 0.794, 8.036], [5.515, 1.762, 8.54], [2.156, 4.542, 8.605], [3.968, 6.376, 8.778], [3.012, 1.897, 9.478], [5.883, 5.744, 9.926], [4.398, 3.846, 9.922], [1.471, 0.206, 10.028], [1.292, 3.544, 10.918], [2.802, 5.362, 10.851], [5.12, 1.733, 10.897], [3.62, -0.042, 10.998], [3.454, 3.202, 11.959], [1.969, 1.419, 11.99], [4.959, 5.018, 12.014], [1.113, 6.842, 12.036], [1.804, 4.686, 13.058], [5.63, 2.881, 13.071], [3.295, 6.503, 13.084], [4.137, 1.074, 13.087], [5.463, 6.17, 14.142], [0.974, 0.734, 14.138], [2.479, 2.544, 14.124], [3.962, 4.358, 14.129], [2.308, 5.833, 15.208], [3.144, 0.385, 15.222], [4.644, 2.207, 15.209], [0.816, 4.019, 15.216], [4.485, 5.5, 16.28], [5.329, 0.041, 16.272], [1.494, 1.866, 16.267], [2.996, 3.679, 16.26], [1.33, 5.156, 17.361], [2.823, 6.961, 17.364], [3.664, 1.511, 17.344], [5.163, 3.335, 17.343]]}}], "notes_on_the_results": {"notes": ["the learned potential has no spin; in r²SCAN the moments were started parallel, and some may have turned over; no other start was tried, though another order may lie lower, and the real crystal may be antiferromagnetic or nonmagnetic"]}, "run_times": ["structure search with the learned potential PET-MAD (119 atoms): 729 s on 16 vCPUs (AMD EPYC).", "r²SCAN relaxation in our DFT code (119 atoms): 1,339 s on 16 vCPUs (Intel Xeon).", "r²SCAN single point in our DFT code (119 atoms): 5,518 s on 16 vCPUs (Intel Xeon).", "r²SCAN relaxation of the bulk contact, strained and unstrained, in our DFT code (1 atoms): 129 s on 4 vCPUs (Intel Xeon)."]}